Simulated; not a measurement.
{"formula": "RbInVCl6", "space_group": "P-31c", "property": "refractive index and optical absorption", "method": {"name": "r²SCAN+U+rVV10 by independent particles, moved to HSE06's gap, without excitons, local fields, phonons or spin–orbit coupling", "program": "dft", "known_error": "We have no test on magnets, and in our tests on 54 other crystals with direct gaps over 1.2 eV, it missed the refractive index measured below the gap by 3% on average."}, "notes": ["In a magnet one shift for all transitions is crude, and those within an ion's own shell, which colour many such crystals, are missing.", "Spin–orbit coupling, which is left out, may change the gap and this spectrum.", "The onsets share the error of HSE06's gap. In our tests on 44 magnetic insulators of 3d metals, HSE06 missed the measured gap, mostly an edge of absorption, by 0.7 eV on average, and was usually too wide.", "The remaining notes are on the crystal's structure and ground state.", "In our tests on five chlorides and bromides, the gap in r²SCAN with a U was up to 1.5 eV too narrow.", "r²SCAN+U+rVV10 can choose the wrong magnetic order, or give one to a crystal that really has none."], "caution": "Some of these results are doubtful; see the notes after them.", "structure": {"cell": {"a": 6.488, "c": 14.495}, "sites": [["Rb", "2b", 0, 0, 0], ["In", "2c", "1/3", "2/3", 0.25], ["V", "2d", "2/3", "1/3", 0.25], ["Cl", "12i", 0.0048, 0.3681, 0.6515]], "relaxed_in": "r²SCAN+U+rVV10 (U = 1 eV on V)", "starting_structure": "a calculated one from the Alexandria database"}, "values": {"refractive_index_at_long_wavelengths": 1.72, "electronic_permittivity": 2.96, "refractive_index_at_589_nm": 1.76, "refractive_index_at_589_nm_by_polarisation": {"across c": 1.78, "along c": 1.71}, "birefringence_at_long_wavelengths": 0.046, "birefringence_at_589_nm": 0.07, "abbe_number": 19, "onset_of_direct_absorption_at_1_per_μm_eV": 3.14, "onset_above_band_gap_eV": 0.18, "onset_of_direct_absorption_at_10_per_μm_eV": 3.27, "direct_absorption_at_589_nm_per_μm": 0, "efficiency_of_an_ideal_solar_cell_0.5_μm_thick_by_direct_absorption_percent": 2.3}, "ground_state": {"method": "r²SCAN+U+rVV10", "program": "dft", "energy_above_hull_meV_per_atom": 13, "magnetic_order": "antiferromagnetic"}, "notes_on_the_results": {"notes": ["Every transition is moved up by 0.76 eV, which makes the least direct gap 2.97 eV, as in HSE06. That is also its band gap, to within 0.02 eV.", "The transition across r²SCAN+U+rVV10's least direct gap is weak: its Kane energy 2|p|²/m is 0.01 eV, as a mean over polarisations (0.02 across c and 0.00 along c). That is summed over the 2 transitions within about 0.03 eV of the lowest. The first transition at that point whose mean Kane energy is 1 eV or more lies 2.61 eV higher.", "Some polarisation reaches 1 per μm at 3.12 eV, but from 4.44 to 5.31 eV none does, and only at 5.57 eV do they all. By axis, it is first reached at 3.12 eV across c and 5.57 eV along c. In between, the strongest absorption falls back to 0.00 per μm, at 3.68 eV.", "Up to 10 eV, the mean ε₂, smoothed by 0.1 eV, has peaks of 1.3 at 3.3 eV, 1.5 at 6.8 eV and 4.9 at 8.0 eV.", "Sunlight (AM1.5G) offers 2.1 mA/cm² above the band gap of 2.96 eV, of which a film 500 nm thick on a mirror, with no reflection at its front, absorbs 1.0. With only the radiative loss of a perfect absorber with that gap, a film's efficiency would be 2.3%.", "The order of its spins splits polarisations that the given structure makes alike, so the spread of the onsets is unsure, and the birefringence may owe something to that order.", "A weaker band lies below the main absorption, and the onset at 1 per μm may be either's."]}, "run_times": {"this_property": ["HSE06 single point with band energies (36 atoms, 9 k-points, bands at 9 k-points, spin-polarised): 4.4 min on 32 vCPUs (Intel Xeon).", "r²SCAN+U+rVV10 single point with independent-particle optics (36 atoms, 48 k-points, 359 bands, k·p interpolation between the k-points, spin-polarised): 4.8 min on 16 vCPUs (Intel Xeon).", "r²SCAN+U+rVV10 single point with independent-particle optics (36 atoms, 48 k-points, 1 k-point for the optics, 87 empty bands, spin-polarised): 2.8 min on 16 vCPUs (Intel Xeon).", "Together these used 4.4 vCPU-hours."]}}